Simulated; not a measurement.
{"formula": "MgZn2Se3", "space_group": "Cc", "property": "point defect", "of": {"defect": "Mg vacancy"}, "method": {"name": "HSE06 supercell at one k-point, with the atoms held where r²SCAN left them after a search in PBEsol, and corrected for its size", "program": "VASP 6.6.1, with our DFT code for the band gap and the permittivities, and pydefect 0.10.1 for the correction", "known_error": "This sort of defect wasn't checked systematically, but donors' levels deeper than 0.1 eV were 0.3 eV from measured ones on average, and anion vacancies' 0.5 eV; it binds localised holes less deeply than our study in r²SCAN, by up to 2 eV in the widest gaps."}, "notes": ["Charges from +4 to −2 were calculated, in a supercell of 48 atoms whose images lie 10.8 Å apart. There, at one mean-value k-point, away from Γ, VASP relaxed 43 defect structures with PBEsol, and then, with r²SCAN, the best at each charge that the defect held. A relaxation stops, often at its first step in the second functional, once it is predicted to gain under 4 meV more in the first or 8 meV in the second, and that gain is counted. One that runs out of steps may have up to 50 meV left. The size correction (after Kumagai and Oba) uses a static permittivity of 8.4 to 8.5 by axis.", "At a charge of 0 or above, the vacancy's holes can bond the anions around it in many ways. So further starting structures brought those anions together, or moved one towards the empty site. The most promising new structures, if any, were also relaxed in r²SCAN, and count where it finds them clearly lower. A still lower one isn't ruled out.", "The remaining notes are on the crystal's structure and ground state.", "The gap in r²SCAN is typically 20 to 30% too narrow, by our tests."], "caution": "Some of these results are doubtful; see the notes after them.", "structure": {"cell": {"a": 7.051, "b": 12.238, "c": 7.042, "beta": 109.34}, "sites": [["Mg", "4a", 0, 0.0856, 0], ["Zn", "4a", 0.0007, 0.2527, 0.5005], ["Zn", "4a", 0.0019, 0.4172, 0.0005], ["Se", "4a", 0.37, 0.411, 0.1162], ["Se", "4a", 0.3714, 0.2432, 0.629], ["Se", "4a", 0.3861, 0.0824, 0.1296]], "relaxed_in": "r²SCAN", "starting_structure": "a calculated one from the Alexandria database"}, "values": {"host_band_gap_eV": 2.78, "stable_charges": null, "transition_levels": [{"charges": "+2/-1", "above_valence_band_eV": null, "below_conduction_band_eV": null}, {"charges": "-1/-2", "above_valence_band_eV": 1.05, "below_conduction_band_eV": 1.74}]}, "ground_state": {"method": "r²SCAN", "program": "our DFT code", "energy_above_hull_meV_per_atom": 13, "magnetic_order": "none"}, "notes_on_the_results": {"notes": ["VASP then ran HSE06 on four of the defect's structures and on the perfect cell, with the atoms held. Those are the states that were stable in r²SCAN or might become so, and the hybrid hasn't tested any other charge. The valence-band top is the perfect cell's highest level, moved by r²SCAN's step from its k-point to the true top, and the gap of 2.8 eV is HSE06's by our DFT code.", "As the Fermi level rises through the gap, the defect's charge seems to go from +2 to −1, then −2. (+2/−1) isn't settled: at a charge of 0, a further hole may well be held like the one before it, but this method can't show by how much. Whatever that state's energy, the charges +1 and −1 cross 0.41 eV above the valence-band top and 2.37 eV below the conduction-band bottom, so the acceptor level is at least that deep. The charge of +2 may not be stable at all, since the state at a charge of 0 may lie lower. (−1/−2) lies 1.05 eV above the valence-band top and 1.74 eV below the conduction-band bottom.", "Counting from the valence-band top, the study from r²SCAN's energies, in the same gap, has (+2/−1) unsettled at 0.53 eV; (−1/−2) at 1.41 eV. That study's energy at a charge of −1 isn't plain r²SCAN's, whose self-interaction tends to spread a carrier. The trapped hole's energy is taken from its orbital, as calculated in the same structure without that carrier. Not all of that study's levels are settled.", "At a charge of −2, its 4 nearest Se (at first 2.56 Å away) move about 0.15 Å inwards. At a charge of −1, with one unpaired electron and 61% of the atoms' spin on one Se, its 4 nearest Se (at first 2.56 Å away) move by up to 0.1 Å outwards and 0.2 Å inwards. At a charge of +2, one Se atom nearby moves 3.2 Å, into the empty site, and then has 3 Se at 2.59 Å.", "With self-interaction taken out, the study in r²SCAN traps a hole 1.41 eV from the valence-band top, at a charge of −1. Methods can differ by half an eV or more on such a carrier, even on one structure.", "These further numbers aren't settled. By HSE06's own states, at +2, +1, −1 and −2, (+2/−1) lies 0.74 eV above the valence-band top.", "At a charge of +2 it has in effect become Se on Mg's site beside a vacancy of Se. No barrier to that change was calculated, so a plain vacancy may persist, with other levels. Only the nearest neighbours are listed, so longer bonds may be left out.", "HSE06 often makes so wide a gap too narrow, by a few tenths of an eV or, in the widest, by over 2 eV, so levels may lie further from one edge or both than is given, and one just inside the true gap may be missed."]}, "run_times": {"this_property": ["Our DFT code, r²SCAN single point (12 atoms, 36 k-points): 13 s on 4 vCPUs (AMD EPYC).", "Our DFT code, HSE06 single point (12 atoms, 36 k-points): 69 s on 16 vCPUs (AMD EPYC).", "Our DFT code, r²SCAN single point with band energies (12 atoms, 4×4×4 k-mesh, bands at 4 k-points): 18 s on 4 vCPUs (AMD EPYC).", "Our DFT code, r²SCAN DFPT Γ-point phonons, permittivity and Born charges with their ground state (12 atoms, 60 k-points, 5×5×5 k-mesh for the density and further k-points of its own for the field's response): 1.8 min on 16 vCPUs (AMD EPYC).", "pydefect, finite-size charge corrections, 47 runs: 2 to 5 s each on 4 vCPUs (AMD EPYC), summing to 2.2 min.", "Its runs, timed or not, include those on the perfect crystal, and the semilocal search for the defect's structures."]}}